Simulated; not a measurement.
{"material": "amorphous Mg₀.₈Si₀.₂O₁.₂ on GaN", "family": "amorphous insulators on GaN and silicon carbide", "design": {"channel": "GaN", "host": "Mg", "guest": "Si", "share": 0.2, "nitrogen": 0}, "what": "one cell of amorphous Mg₀.₈Si₀.₂O₁.₂", "formula": "Mg48O72Si12", "method": "Quenched from the melt with the learned potential PET-MAD, which also gave the vibrations, and relaxed with its cell in r²SCAN (our DFT code). The gap with vibrations is from one snapshot, so its difference from the gap at rest is noisy. A gap is at Γ. It passes over one filled level for every 20 anions, and up to as many empty ones that are spread over fewer than ten atoms. The optical permittivity is from r²SCAN in VASP.", "check_against_measurements": {"summary": "Barriers for holes were compared with 18 photoemission values from three groups, mostly of simple oxides on GaN. A change of insulator within one group's values was 0.63 eV off, against 1.03 eV for predicting no change, but among the metal oxides alone it was hardly better than predicting no change. Barriers for electrons failed the same check (1.6 eV off, no better than no change), and oxynitrides, the interface's own dipole and the other properties are unchecked.", "properties": {"barrier for holes": {"bar": "missed, with an error in a change of 0.63 eV, where 0.5 was allowed and predicting no change gives 1.03", "least_change_taken_as_resolved": "0.65 eV"}}, "failed": {"barrier for electrons": "an error in a change of 1.63 eV, against a bar of 0.50 and 1.60 for predicting no change"}}, "known_limit": "Against 12 measured cases on GaN and SiC, ten of this method's conduction edges were within about 0.8 eV, as often high as low. MgO's was about 3 eV too low, and that of an oxide of Al and Ti 1.5 eV too high. So a change in the barrier for electrons between insulators was no better than predicting none.", "caveats": ["By our own rule, a cell is partly crystallised if its cations' strongest Bragg peak is over half a perfect crystal's. Glassy ones have 0.15 to 0.4 of it, and some lie between.", "The hybrid's gaps of these glasses can miss those of real films by about 2 eV either way. Silica's is 9.9 eV against a measured 8.9 (Afanas'ev and Stesmans, 2000), and MgO's barriers on GaN are 2.3 eV for holes and 0.1 for electrons, against a measured 1.2 and 2.8 (Supardan and colleagues, 2019)."], "quench_ps": 14.7, "partly_crystallised": false, "density_g_cm3": 2.852, "optical_permittivity_zz": 2.692, "gap_ev": {"r2scan": 3.777, "hse06": 4.811, "dielectric_dependent_pbe0": 6.715, "dielectric_dependent_pbe0_with_vibrations": 6.62}, "cations": {"Mg": {"anions_around": 4.562, "median_bond_angstrom": 2.011}, "Si": {"anions_around": 4.0, "median_bond_angstrom": 1.633}}, "largest_force_left_ev_angstrom": 0.027, "structure_from_learned_potential": {"lattice_angstrom": [[11.571, 0.0, 0.0], [0.0, 11.571, 0.0], [0.0, 0.0, 11.571]], "sites_fractional": [["Mg", 0.5071, 0.2444, 0.3104], ["Mg", 0.2814, 0.3116, 0.1901], ["Mg", 0.9244, 0.2916, 0.7437], ["O", 0.8091, 0.093, 0.1624], ["O", 0.9877, 0.077, 0.5027], ["Mg", 0.1535, 0.9174, 0.9736], ["Mg", 0.6736, 0.5057, 0.3116], ["Mg", 0.0832, 0.768, 0.2648], ["Mg", 0.6383, 0.3297, 0.8802], ["O", 0.1896, 0.8716, 0.7953], ["O", 0.8568, 0.6157, 0.0185], ["Mg", 0.9126, 0.875, 0.8577], ["O", 0.9035, 0.5741, 0.8026], ["O", 0.6734, 0.5892, 0.8092], ["O", 0.4203, 0.5947, 0.736], ["O", 0.5926, 0.3682, 0.3857], ["O", 0.2017, 0.0376, 0.4463], ["O", 0.3428, 0.919, 0.6232], ["Mg", 0.8495, 0.6128, 0.5108], ["Si", 0.2915, 0.5322, 0.7244], ["Mg", 0.2643, 0.3466, 0.4283], ["O", 0.9006, 0.1219, 0.7616], ["Mg", 0.7261, 0.6772, 0.9407], ["O", 0.9956, 0.3999, 0.2356], ["O", 0.2522, 0.6935, 0.2802], ["Mg", 0.4661, 0.1372, 0.8002], ["Si", 0.5904, 0.6765, 0.1807], ["O", 0.7688, 0.3822, 0.2061], ["O", 0.1328, 0.8638, 0.1349], ["Si", 0.9631, 0.6085, 0.9276], ["O", 0.3743, 0.9948, 0.8281], ["Si", 0.426, 0.9027, 0.9281], ["O", 0.1814, 0.0898, 0.9492], ["Mg", 0.9631, 0.8077, 0.5383], ["Si", 0.0707, 0.0067, 0.4063], ["Si", 0.8713, 0.3827, 0.3001], ["Mg", 0.284, 0.8752, 0.4466], ["Mg", 0.2779, 0.0987, 0.2998], ["O", 0.2039, 0.6253, 0.7856], ["O", 0.5801, 0.7472, 0.629], ["Mg", 0.8267, 0.1299, 0.4546], ["Mg", 0.5019, 0.9924, 0.5798], ["O", 0.528, 0.4464, 0.9376], ["O", 0.6115, 0.2089, 0.7735], ["Mg", 0.2679, 0.6013, 0.4384], ["Mg", 0.4776, 0.6116, 0.9097], ["O", 0.9692, 0.2394, 0.0592], ["O", 0.6542, 0.9715, 0.6649], ["O", 0.578, 0.5799, 0.4477], ["Mg", 0.7811, 0.8304, 0.3144], ["Mg", 0.0489, 0.2575, 0.477], ["Mg", 0.0091, 0.1338, 0.9222], ["O", 0.5192, 0.4185, 0.5922], ["Mg", 0.5014, 0.7322, 0.4324], ["Si", 0.7101, 0.0394, 0.2411], ["Mg", 0.8006, 0.3696, 0.5361], ["O", 0.3737, 0.2073, 0.3996], ["Mg", 0.6314, 0.8371, 0.7667], ["O", 0.3164, 0.1309, 0.1341], ["O", 0.7479, 0.8364, 0.8916], ["Mg", 0.5721, 0.4008, 0.0959], ["O", 0.3257, 0.8558, 0.0105], ["O", 0.242, 0.5198, 0.5951], ["Mg", 0.2956, 0.1448, 0.5447], ["O", 0.0608, 0.2829, 0.8349], ["O", 0.8985, 0.2612, 0.3679], ["Mg", 0.9795, 0.9502, 0.1407], ["O", 0.3808, 0.4708, 0.3998], ["O", 0.7598, 0.0059, 0.3694], ["Mg", 0.0273, 0.2111, 0.2203], ["Mg", 0.408, 0.7545, 0.6661], ["O", 0.1662, 0.2501, 0.3097], ["Mg", 0.0194, 0.0368, 0.6739], ["Mg", 0.5804, 0.5763, 0.6498], ["O", 0.2267, 0.3067, 0.0265], ["O", 0.4834, 0.7992, 0.849], ["O", 0.5489, 0.8973, 0.446], ["Si", 0.2677, 0.9679, 0.7343], ["O", 0.7191, 0.6675, 0.2442], ["O", 0.4988, 0.7537, 0.2523], ["O", 0.0619, 0.5237, 0.974], ["O", 0.6709, 0.9098, 0.1952], ["Mg", 0.1923, 0.2772, 0.733], ["O", 0.1916, 0.2774, 0.5643], ["O", 0.0362, 0.0486, 0.2777], ["O", 0.9141, 0.8175, 0.219], ["O", 0.3511, 0.7289, 0.5053], ["O", 0.9826, 0.9732, 0.9709], ["O", 0.6478, 0.2578, 0.0309], ["Mg", 0.8799, 0.6615, 0.1765], ["Mg", 0.6579, 0.8886, 0.0282], ["O", 0.1298, 0.481, 0.4074], ["O", 0.9623, 0.3613, 0.5907], ["Mg", 0.7366, 0.1139, 0.7113], ["Mg", 0.5107, 0.9305, 0.2857], ["Mg", 0.1973, 0.6294, 0.9535], ["O", 0.8305, 0.4791, 0.3967], ["O", 0.7333, 0.2164, 0.5655], ["O", 0.5823, 0.1038, 0.2428], ["Mg", 0.6831, 0.8576, 0.5408], ["Mg", 0.5063, 0.1627, 0.077], ["O", 0.0038, 0.6494, 0.581], ["O", 0.3943, 0.2058, 0.9355], ["O", 0.5454, 0.5429, 0.1891], ["O", 0.4422, 0.1411, 0.63], ["O", 0.3457, 0.9407, 0.2981], ["Si", 0.7829, 0.5133, 0.7619], ["O", 0.1949, 0.0823, 0.6964], ["Si", 0.0972, 0.497, 0.2711], ["Si", 0.2745, 0.1729, 0.007], ["O", 0.0221, 0.6119, 0.2487], ["Mg", 0.0848, 0.7394, 0.7343], ["Mg", 0.3635, 0.3964, 0.9474], ["O", 0.7873, 0.3812, 0.8057], ["O", 0.0724, 0.8652, 0.4204], ["Mg", 0.5671, 0.257, 0.6145], ["O", 0.8102, 0.7731, 0.4732], ["O", 0.3422, 0.5744, 0.0126], ["Mg", 0.0747, 0.4954, 0.5709], ["O", 0.0235, 0.7325, 0.9012], ["Mg", 0.2926, 0.8345, 0.1798], ["Mg", 0.8006, 0.2444, 0.0918], ["Mg", 0.0704, 0.3569, 0.9853], ["O", 0.5235, 0.9836, 0.9914], ["O", 0.2126, 0.4684, 0.1993], ["Mg", 0.3463, 0.575, 0.1874], ["O", 0.9731, 0.8746, 0.6925], ["O", 0.7609, 0.5176, 0.6223], ["O", 0.2912, 0.4076, 0.7911], ["O", 0.6018, 0.7162, 0.0456], ["O", 0.4502, 0.3128, 0.166], ["Si", 0.5079, 0.4562, 0.4573]]}, "structure_after_r2scan": {"lattice_angstrom": [[11.494, 0.213, 0.016], [0.213, 11.656, 0.029], [0.016, 0.029, 11.546]], "sites_fractional": [["Mg", 0.506, 0.2501, 0.3099], ["Mg", 0.2792, 0.3129, 0.1917], ["Mg", 0.9233, 0.2898, 0.7402], ["O", 0.8068, 0.0818, 0.1513], ["O", 0.9852, 0.0783, 0.5021], ["Mg", 0.1595, 0.9211, 0.9772], ["Mg", 0.6718, 0.5088, 0.3107], ["Mg", 0.0835, 0.7684, 0.2632], ["Mg", 0.6377, 0.3269, 0.8785], ["O", 0.1933, 0.8695, 0.7969], ["O", 0.8568, 0.6164, 0.0202], ["Mg", 0.9153, 0.8745, 0.858], ["O", 0.9007, 0.5694, 0.8037], ["O", 0.6696, 0.5915, 0.811], ["O", 0.4216, 0.5918, 0.7334], ["O", 0.5954, 0.3696, 0.382], ["O", 0.2003, 0.0407, 0.4485], ["O", 0.3429, 0.9202, 0.6231], ["Mg", 0.854, 0.6101, 0.5094], ["Si", 0.2945, 0.5294, 0.7232], ["Mg", 0.2654, 0.349, 0.4336], ["O", 0.9011, 0.1227, 0.762], ["Mg", 0.7249, 0.6779, 0.9402], ["O", 0.9944, 0.4047, 0.2331], ["O", 0.2532, 0.692, 0.2819], ["Mg", 0.4723, 0.1288, 0.8051], ["Si", 0.5894, 0.6801, 0.1808], ["O", 0.7667, 0.3846, 0.2015], ["O", 0.1336, 0.8622, 0.1345], ["Si", 0.9615, 0.6061, 0.9264], ["O", 0.3729, 0.9944, 0.8279], ["Si", 0.4296, 0.9027, 0.9272], ["O", 0.1843, 0.0915, 0.9554], ["Mg", 0.9652, 0.8052, 0.5368], ["Si", 0.0707, 0.0084, 0.4065], ["Si", 0.8696, 0.3839, 0.2958], ["Mg", 0.2799, 0.8758, 0.4484], ["Mg", 0.2803, 0.101, 0.3031], ["O", 0.2056, 0.6238, 0.7846], ["O", 0.5791, 0.7475, 0.6279], ["Mg", 0.8259, 0.133, 0.4489], ["Mg", 0.5008, 0.9913, 0.5803], ["O", 0.5286, 0.4453, 0.9382], ["O", 0.6123, 0.2056, 0.7746], ["Mg", 0.2672, 0.603, 0.4398], ["Mg", 0.4767, 0.608, 0.9063], ["O", 0.969, 0.2369, 0.0612], ["O", 0.6545, 0.9691, 0.6664], ["O", 0.5739, 0.5792, 0.4487], ["Mg", 0.7795, 0.8318, 0.3154], ["Mg", 0.0497, 0.2587, 0.4749], ["Mg", 0.0104, 0.1334, 0.9206], ["O", 0.5221, 0.4165, 0.5912], ["Mg", 0.5, 0.7352, 0.4346], ["Si", 0.7088, 0.0388, 0.2376], ["Mg", 0.7925, 0.3709, 0.5361], ["O", 0.3761, 0.2073, 0.4028], ["Mg", 0.6304, 0.8344, 0.7675], ["O", 0.3233, 0.135, 0.1378], ["O", 0.7508, 0.8344, 0.8899], ["Mg", 0.5761, 0.4028, 0.0972], ["O", 0.3335, 0.8634, 0.0167], ["O", 0.2454, 0.5159, 0.594], ["Mg", 0.2936, 0.1444, 0.5475], ["O", 0.0587, 0.2831, 0.8348], ["O", 0.8988, 0.2598, 0.3587], ["Mg", 0.9759, 0.9527, 0.1391], ["O", 0.3807, 0.4694, 0.3982], ["O", 0.7618, 0.0095, 0.3657], ["Mg", 0.0299, 0.2115, 0.221], ["Mg", 0.4056, 0.7544, 0.6692], ["O", 0.1659, 0.2508, 0.3124], ["Mg", 0.0179, 0.035, 0.6724], ["Mg", 0.5801, 0.5772, 0.6449], ["O", 0.2246, 0.3066, 0.0281], ["O", 0.4814, 0.7959, 0.8471], ["O", 0.551, 0.898, 0.4452], ["Si", 0.2668, 0.9672, 0.7357], ["O", 0.7179, 0.6688, 0.2466], ["O", 0.4966, 0.7577, 0.2535], ["O", 0.063, 0.5204, 0.9728], ["O", 0.6666, 0.9111, 0.197], ["Mg", 0.1947, 0.2778, 0.7378], ["O", 0.1896, 0.28, 0.5681], ["O", 0.0369, 0.0496, 0.2771], ["O", 0.9115, 0.82, 0.2162], ["O", 0.3482, 0.7291, 0.508], ["O", 0.9862, 0.9734, 0.9674], ["O", 0.6484, 0.2569, 0.0308], ["Mg", 0.8798, 0.6649, 0.1769], ["Mg", 0.6647, 0.8904, 0.029], ["O", 0.1285, 0.478, 0.4092], ["O", 0.9575, 0.3611, 0.5868], ["Mg", 0.7384, 0.1105, 0.7094], ["Mg", 0.5085, 0.931, 0.2856], ["Mg", 0.1937, 0.6257, 0.9523], ["O", 0.8278, 0.4776, 0.3949], ["O", 0.7318, 0.2163, 0.5634], ["O", 0.5822, 0.1097, 0.2397], ["Mg", 0.6833, 0.8543, 0.5427], ["Mg", 0.5081, 0.169, 0.0782], ["O", 0.0068, 0.647, 0.5812], ["O", 0.3958, 0.2045, 0.9365], ["O", 0.5453, 0.5481, 0.1872], ["O", 0.4402, 0.1393, 0.6346], ["O", 0.3428, 0.9406, 0.3007], ["Si", 0.78, 0.5136, 0.7621], ["O", 0.1895, 0.0808, 0.6985], ["Si", 0.0949, 0.497, 0.2734], ["Si", 0.2769, 0.1737, 0.0099], ["O", 0.0205, 0.615, 0.2551], ["Mg", 0.0872, 0.7393, 0.7339], ["Mg", 0.3645, 0.3964, 0.9523], ["O", 0.7837, 0.3811, 0.8022], ["O", 0.0762, 0.8676, 0.4217], ["Mg", 0.5633, 0.2533, 0.6166], ["O", 0.8123, 0.7715, 0.4723], ["O", 0.3412, 0.5744, 0.0129], ["Mg", 0.0766, 0.4898, 0.5741], ["O", 0.0204, 0.7276, 0.8979], ["Mg", 0.2959, 0.8319, 0.1834], ["Mg", 0.8007, 0.2391, 0.0923], ["Mg", 0.0655, 0.3549, 0.9856], ["O", 0.5309, 0.9832, 0.9788], ["O", 0.2112, 0.4696, 0.2002], ["Mg", 0.3462, 0.5702, 0.1881], ["O", 0.9749, 0.8741, 0.69], ["O", 0.7594, 0.5217, 0.6219], ["O", 0.2941, 0.4067, 0.7928], ["O", 0.6038, 0.7224, 0.0475], ["O", 0.4481, 0.3215, 0.1644], ["Si", 0.5086, 0.4558, 0.4566]]}, "run_times": ["r²SCAN and HSE06 on the channel's crystal in our DFT code (4 atoms): 11 s on 16 vCPUs (Intel Xeon).", "melt, quench and vibrations of the glass with PET-MAD, 6 runs (132 atoms): 2,830 to 3,625 s each on 4 vCPUs (AMD EPYC).", "r²SCAN relaxation of the glass in our DFT code, 6 runs (132 atoms): 139 to 285 s each on 16 vCPUs (AMD EPYC, Intel Xeon).", "levels of the glass in our DFT code, once with HSE06 and twice with dielectric-dependent PBE0, 6 runs (132 atoms): 309 to 537 s each on 16 vCPUs (AMD EPYC, Intel Xeon).", "melt and quench of the insulator on the channel with PET-MAD, 10 runs (309 atoms): 783 to 2,295 s each on 16 vCPUs (AMD EPYC, Intel Xeon).", "r²SCAN relaxation of the stack in our DFT code, 10 runs (399 atoms): 324 to 617 s each on 16 vCPUs (AMD EPYC, Intel Xeon)."]}